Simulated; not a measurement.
{"formula": "Ag5In2", "space_group": "Cccm", "property": "Bader charges", "method": {"name": "r²SCAN, with Bader's analysis of the density", "program": "our DFT code", "known_error": "In our tests on over 100 crystals, our DFT code's and VASP's mean charges of an element differed by 0.01 e in the median, and by about 0.3 e at most, in perchlorates, where our DFT code's match a calculation with all the electrons."}, "notes": ["Sites are numbered by element in the order of the structure's list, and are given only where an element's atoms differ by 0.05 e or more.", "A Bader charge is not an oxidation state: in a salt it's usually smaller, and in an alloy it also counts how the atoms share the space.", "Our own script averages the atoms' charges, and gives any maximum of the density on a bond between two like atoms of a non-metal or metalloid to those atoms.", "Electrons between the atoms, as in an electride, count as an atom's unless the density has a maximum there."], "values": {"mean_charges_e": {"Ag": -0.17, "In": 0.42}, "charges_of_unlike_sites_e": {"Ag1": -0.14, "Ag2": -0.16, "Ag3": -0.19}, "mean_basin_volumes_Å3": {"Ag": 18.7, "In": 20.3}}, "structure": {"cell": {"a": 7.03, "b": 12.709, "c": 6.004}, "sites": [["Ag", "4a", 0, 0, 0.25], ["Ag", "8h", 0, 0.228, 0.25], ["Ag", "8l", 0.2136, 0.3801, 0], ["In", "8l", 0.1957, 0.6059, 0]], "relaxed_in": "r²SCAN", "starting_structure": "a calculated one from the Alexandria database"}, "ground_state": {"method": "r²SCAN", "program": "our DFT code", "energy_above_hull_meV_per_atom": 22, "magnetic_order": "none"}, "notes_on_the_results": {"notes": ["The remaining notes are on the crystal's structure and ground state.", "The crystal's relaxation began in space group C2/c with 14 atoms in the primitive cell, and ended within 0.03 Å of the higher symmetry of space group Cccm."]}, "run_times": {"this_property": ["Our DFT code, r²SCAN single point with Bader charges (14 atoms, 336 k-points): 20 s on 16 vCPUs (AMD EPYC)."]}}